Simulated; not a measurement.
{"formula": "SmRh3B", "space_group": "Pm-3m", "property": "magnetic ground state among collinear orders", "method": {"name": "r²SCAN", "program": "our DFT code", "known_error": "On metals with no moment on V to Ni or in an f shell in our tests, it told rightly whether a magnet has a net moment or is an antiferromagnet in 4 of 7, gave moments to 7 of 18 that have no magnetic order, and made weak magnets' moments several times too large. Its competing phases and elements may have used one too. Put on one zero, their energies agreed within 0.13 meV per atom in nine of ten, but about one magnetic run in fifty ended in another state."}, "notes": ["The moments are spins alone, and a site's is that within a sphere whose radius is about 0.4 of its atom's shortest bond.", "Sm is calculated as trivalent, with its 4f electrons held in the core, so their moment and levels are left out. Its PAW file is pslibrary's, regenerated with an added f projector that was set by agreement with VASP."], "caution": "Some of these results are doubtful; see the notes after them.", "values": {"magnetic_order_without_4f_moments": "ferromagnetic", "kind_of_order_is_decided_in_this_method": false, "net_moment_without_4f_moments_μB_per_formula_unit": 0.58, "magnetisation_without_4f_moments_T": 0.092, "site_moments_without_4f_moments_μB": {"Rh": 0.21}, "spin_polarisation_at_fermi_level_percent_without_4f_moments": -8, "list_of_orders": [{"order": "parallel spins", "energy_meV_per_magnetic_atom": 0}, {"order": "no moments", "energy_meV_per_magnetic_atom": 2.2}]}, "structure": {"cell": {"a": 4.204}, "sites": [["Sm", "1a", 0, 0, 0], ["Rh", "3c", 0, 0.5, 0.5], ["B", "1b", 0.5, 0.5, 0.5]], "relaxed_in": "r²SCAN", "starting_structure": "a measured one from the Crystallography Open Database"}, "ground_state": {"method": "r²SCAN", "program": "our DFT code", "energy_above_hull_meV_per_atom": 0}, "notes_on_the_results": {"notes": ["By their coarse meshes of k-points, the list's energies can be several meV off.", "The polarisation is averaged over about 0.1 eV, and is negative since it favours the minority spin.", "The magnetic order is undecided, since the lowest states are too close to rank with confidence. One of them has no moments, and the values are for another. DFT often gives a metal weak moments, outside its 4f shells, that the real one lacks, so this one's may not be real.", "This is the lowest state found from six collinear starts. The list's distances and energies, per Rh, are from rougher runs with fewer k-points, on the structure relaxed from parallel spins. With the full k-points, and relaxed only where that promised a gain, the best other state lies 2.5 meV per Rh higher."]}}